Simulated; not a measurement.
{"fragment": "Zn(C2H5)Cl", "formula": "ZnC2H5Cl", "face": "Co(0001)", "about": "Part of a network of reactions for the thermal atomic layer deposition of Co on itself. The slab was cut from the crystal at rev-vdW-DF2's lattice (a = 2.478, c = 4.003 Å), and is 6.0 Å thick, with its lowest 50% of atoms held. It's a magnet in rev-vdW-DF2, with up to 1.7 μB on an atom, and the learned potentials that proposed its structures take no spin. In rev-vdW-DF2's tests of this slab with Cl, CO and an adatom, a finer k-mesh than the energies' moved an energy of adsorption by up to 0.02 eV (1.2%), a wider cell (where the site was the same) by 0.01 eV (0.7%), and more held layers by 0.02 eV (0.9%), where the percentages are of those energies' mean size. r²SCAN+rVV10 makes the clean slab a stronger magnet than rev-vdW-DF2 does (1.80 μB an atom against 1.67), and can stand apart on it: counted from CH₄ and H₂, it puts a C atom 0.67 eV higher, against at most 0.13 on the pure metals without spin.", "method": "Plane-wave PAW DFT. rev-vdW-DF2 made the structures and vibrations, from starts that learned potentials proposed, and r²SCAN+rVV10, optB88-vdW and RPBE are single points on those structures. optB88-vdW is close kin to rev-vdW-DF2, so their agreement shows little, and RPBE has no dispersion, so it binds large fragments too weakly. A star marks what is adsorbed. Each fragment is alone in its cell on a clean face, where a film that grows is crowded and rough. Energies are electronic, with no zero-point energy unless they say so. The slab is Co64, with its lowest 32 atoms held, in a cell of 0.85 nm² by 22.5 Å, with a dipole correction. Its k-mesh is 2×2 shifted for structures and 3×3 shifted for energies, which are extrapolated from a Gaussian smearing of 0.2 eV. Each energy had a search for lower electronic states. rev-vdW-DF2's also tested for a magnet, and the other methods have spin only where it found one. Free molecules and solids were relaxed in rev-vdW-DF2 too, in cells and meshes of their own, and each method has one cutoff for them and the slab. Atoms count as bonded within 1.22 times the sum of their covalent radii plus 0.1 Å, and hollows of different stacking aren't told apart. Wavenumbers are with the slab held still, so by the reduced mass the stretch of a bond to one of its atoms is too low, by up to about half where that atom is much the lighter.", "search": "The learned potential PET-MAD relaxed 112 starts, which were made by docking it at random sites. It then tried 64 changes to the lowest. Another learned potential relaxed 144 more starts. DFT relaxed 1 of the proposed structures.", "known_errors": ["Against 9 binding energies of H, O and small molecules on Ru, Rh and Ir, derived from measurements, the mean absolute error was 0.33 eV (29% of the mean size) in rev-vdW-DF2, 0.49 (43%) in r²SCAN+rVV10, 0.33 (29%) in optB88-vdW and 0.29 (25%) in RPBE. In rev-vdW-DF2, all of them were too strong. RPBE's error is mostly that of NH₃ and two alkanes, which it binds too weakly or not at all. In rev-vdW-DF2, 7 differences between them of over 0.2 eV (0.61 on average) were 25% off, and 100% had the right sign. So rev-vdW-DF2 missed our pass mark (0.2 eV and 25%, with differences under 50% off and 85% right in sign). Trends between faces are barely tested. No measured case had a halogen, a precursor or a large ligand, or was on Mo or a compound.", "In all 26 whole reactions that were checked against tabulated enthalpies (of metal halides, carbonyls and RuO₄), all four methods put the way from the gaseous precursor to the film too far uphill, by a mean 1.6 to 1.9 eV a molecule (47% to 57% of the mean size). Their spread doesn't show this error, and how it's shared among the steps is unknown.", "A random 75 early fragments were searched again, about three times as hard and from another seed. In rev-vdW-DF2 that found a state over 0.1 eV lower (3% of a mean formation energy) in 6 of them, by at most 0.8 eV. The larger ones among them had had about 50 to 65 starts on PET-MAD, where later ones have 112."], "first_starts_that_became_something_else_on_PET-MAD": {"Zn(C2H5)* + Cl*": 90, "Zn* + C2H5* + Cl*": 15, "ZnCl* + C2H5*": 5, "Zn* + CH3C* + Cl* + 2 H*": 1}, "outcome": "No minimum was found in which it stays whole. In rev-vdW-DF2 the lowest of its starts relaxed to Zn(C2H5)* + Cl*.", "run_times": ["a search for a fragment's poses with the learned potential PET-MAD (73 atoms): 607 s on 16 vCPUs (AMD EPYC).", "relaxations with a learned potential, and not DFT (73 atoms): 25 s on one shared H100.", "rev-vdW-DF2 relaxation of a slab, 2 runs (64 to 73 atoms): 82 to 660 s each on 16 vCPUs (Intel Xeon).", "rev-vdW-DF2 single point on a slab, with a search for lower electronic states, 2 runs (64 atoms): 138 to 294 s each on 16 vCPUs (Intel Xeon).", "r²SCAN+rVV10 single point on a slab, with a search for lower electronic states (64 atoms): 241 s on 16 vCPUs (AMD EPYC).", "optB88-vdW single point on a slab, with a search for lower electronic states (64 atoms): 277 s on 16 vCPUs (Intel Xeon).", "RPBE single point on a slab, with a search for lower electronic states (64 atoms): 124 s on 16 vCPUs (AMD EPYC)."]}